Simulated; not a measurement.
{"series": "Capture at the levels of Sc_Hf–Si_Hf in Hf₀.₅Zr₀.₅O₂ in hafnia's polar orthorhombic form, with Hf and Zr in alternate (001) planes", "what_changes": "the charge", "about": "These values are gathered from the members' own records, and the series may have further members that aren't given here. A pair of members is compared in the methods that have both. The methods disagree on it if two put it in opposite orders, each by more than any stated margin, and it's otherwise too close to tell if one is within that margin. Signs are counted likewise. A percentage is null where the mean size is within the margin. Agreement between methods doesn't show that they're right.", "quantities": [{"quantity": "the level above the valence band, in eV", "methods_and_checks": ["DFT, in supercells of 120 to 224 sites, with the screened hybrid HSE06, r²SCAN with 1/ε∞ of exact exchange (DD-r²SCAN), the middle-range hybrid HISS and plain r²SCAN. Each has its own band edges and its own curves, along the line between the two charges' minima. A small v is a vacancy. HSE06's levels passed their lab check, missing 55 measured ones, mostly in Si, Ge and GaN, by 0.13 eV on average (10% of the gap), while HISS's and r²SCAN's failed it. HSE06's differences within a host missed by 0.14 eV, nearly their own mean size, its only three in oxides were about 0.4 eV too shallow, and no gate oxide or silicon nitride was checked."], "members": [{"member": "(+1/0)", "note": "Its own record has further notes. It's outside the gap in r²SCAN. The search for starts, in HSE06 or r²SCAN, met a state well under its own lowest Sc_Hf–Si_Hf(+1), at this charge or another, in which the host had rearranged further or another defect had formed. That state wasn't taken as a start. The search for starts, in HSE06 or r²SCAN, met a state well under its own lowest Sc_Hf–Si_Hf(0), at this charge or another, in which the host had rearranged further or another defect had formed. That state wasn't taken as a start.", "HSE06": 0.55, "DD-r²SCAN": 0.96, "HISS": 1.1}, {"member": "(-1/-2)", "note": "Its own record has further notes.", "HSE06": 4.98, "DD-r²SCAN": 5.33, "HISS": 5.65, "r²SCAN": 4.16}, {"member": "(-2/-3)", "note": "Its own record has further notes. It's outside the gap in r²SCAN.", "HSE06": 5.16, "DD-r²SCAN": 5.73, "HISS": 6.0, "r²SCAN": 4.49}]}, {"quantity": "the mean of the two charges' relaxation energies, in eV", "methods_and_checks": ["DFT, in supercells of 120 to 224 sites, with the screened hybrid HSE06, r²SCAN with 1/ε∞ of exact exchange (DD-r²SCAN), the middle-range hybrid HISS and plain r²SCAN. Each has its own band edges and its own curves, along the line between the two charges' minima. A small v is a vacancy. These missed their lab check: 20 in HSE06, mostly in GaN, were too large by 0.17 eV on average (53% of their mean), as an offset and not a factor, though changes within a host were good to 28%."], "members": [{"member": "(+1/0)", "note": "Its own record has further notes. HSE06's, DD-r²SCAN's and r²SCAN's rest on an extended curve.", "HSE06": 1.16, "DD-r²SCAN": 1.25, "HISS": 1.39}, {"member": "(-1/-2)", "note": "Its own record has further notes. HSE06's, DD-r²SCAN's, HISS's and r²SCAN's rest on an extended curve.", "HISS": 2.26, "r²SCAN": 1.71}, {"member": "(-2/-3)", "note": "Its own record has further notes.", "HSE06": 1.18, "DD-r²SCAN": 1.24, "HISS": 1.34, "r²SCAN": 0.99}]}, {"quantity": "the classical barrier to capturing an electron, in eV, where the level is in the gap and the curves give one under 2.5", "methods_and_checks": ["DFT, in supercells of 120 to 224 sites, with the screened hybrid HSE06, r²SCAN with 1/ε∞ of exact exchange (DD-r²SCAN), the middle-range hybrid HISS and plain r²SCAN. Each has its own band edges and its own curves, along the line between the two charges' minima. A small v is a vacancy. These missed their lab check: half of 16 in HSE06 were 0.12 to 2.3 eV where the measured activation energy is under 0.09, so a high one doesn't show that the real capture is slow."], "members": [{"member": "(+1/0)", "note": "Its own record has further notes. HSE06's is over 2.5."}, {"member": "(-1/-2)", "note": "Its own record has further notes. HSE06's, DD-r²SCAN's, HISS's and r²SCAN's rest on an extended curve."}, {"member": "(-2/-3)", "note": "Its own record has further notes.", "DD-r²SCAN": 0.07}]}]}